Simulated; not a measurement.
{"formula": "HfCo2Al5", "space_group": "I4/mmm", "property": "relaxed structure and formation energy", "method": {"name": "r²SCAN", "program": "dft", "known_error": "On magnetic metals in our tests, it missed measured formation enthalpies by 0.08 eV per atom and volumes by 2% on average. Its competing phases and elements may have used any of our builds. Put on one zero, their energies agreed within 0.13 meV per atom in nine of ten, but about one magnetic run in fifty ended in another state."}, "notes": ["A learned potential took the relaxation's first steps, and DFT finished it. No distortion of lower symmetry was looked for, except any that an order of spins or orbitals brings, so the crystal may be unstable against one.", "The values with spin–orbit coupling rest on a further run, with no atom moved and the spins started along c. All the others leave it out.", "The hull is built from a list of measured and predicted phases of these elements, in the same method. Most of those were relaxed by a learned potential and then loosely by DFT, which in a few left the potential's cell as it was.", "In our tests the cohesive energies of 22 transition metals missed by 0.4 eV per atom on average, and a compound carries its elements' errors in proportion.", "The states at the Fermi level are averaged over about 0.1 eV.", "A label such as Al1 counts that element's sites, in the structure's order.", "The formation energy is relative to hcp Hf, ferromagnetic fcc Co (lower in r²SCAN than its usual form) and fcc Al.", "Our list of phases has no other structure of this formula, so none was compared.", "r²SCAN puts the magnetic metals Cr, Fe and Co too low in energy beside many of their compounds, so one that has been made can seem unstable, most of all where that element is among its competing phases. In our tests, the formation energies of CoSb, Co₂P, Zr₂Co, HfCo₂, FeGe, FeSi and Cr₃Si lay about 0.1 to 0.2 eV per atom above measured ones, but those of Pt's alloys with Cr or Fe (CrPt₃, FePt, FePt₃ and Fe₃Pt) lay about as far below."], "caution": "Some of these results are doubtful; see the notes after them.", "structure": {"cell": {"a": 3.943, "c": 14.549}, "sites": [["Hf", "2a", 0, 0, 0], ["Co", "4e", 0, 0, 0.2411], ["Al", "2b", 0, 0, 0.5], ["Al", "8g", 0, 0.5, 0.1501]], "relaxed_in": "r²SCAN", "before_relaxation": {"source": "a calculated one, made by putting other elements into a structure from the Materials Project or the Crystallography Open Database and relaxing it with the learned potential PET-OMat", "space_group": "I4/mmm", "cell": {"a": 3.984, "c": 14.512}, "sites": [["Hf", "2a", 0, 0, 0], ["Co", "4e", 0, 0, 0.2405], ["Al", "2b", 0, 0, 0.5], ["Al", "8g", 0, 0.5, 0.1494]]}}, "values": {"formation_energy_eV_per_atom": -0.476, "energy_above_hull_meV_per_atom": 14, "cohesive_energy_eV_per_atom": 4.7, "band_gap_eV": 0.0, "states_at_fermi_level_per_eV_per_atom": 0.37, "unenhanced_sommerfeld_coefficient_mJ_per_K2_per_mol_of_atoms": 0.86, "density_g_per_cm3": 6.33, "volume_Å3_per_atom": 14.14, "magnetic_order": "ferromagnetic", "kind_of_order_is_decided_in_this_method": false, "net_moment_μB_per_formula_unit": 0.42, "formation_energy_with_spin_orbit_eV_per_atom": -0.476, "band_gap_with_spin_orbit_eV": 0.0, "states_at_fermi_level_with_spin_orbit_per_eV_per_atom": 0.37, "dimensions_of_bonding": 3, "is_polar": false, "nearest_neighbours_Å": {"Co–Al": 2.37, "Hf–Al": 2.79}, "neighbours": {"Hf": "12 Al (4 at 2.79 and 8 at 2.94 Å) [cuboctahedron]", "Co": "8 Al (4 at 2.37 and 4 at 2.53 Å) and 4 Co at 2.80 Å [distorted cuboctahedron]", "Al1": "4 Hf at 2.79 Å and 8 Al at 2.94 Å [cuboctahedron]", "Al2": "4 Co (2 at 2.37 and 2 at 2.53 Å), 7 Al (4 at 2.79, 1 at 2.91 and 2 at 2.94 Å) and 2 Hf at 2.94 Å"}, "shortest_distances_of_other_pairs_Å": {"Hf–Co": 3.51, "Hf–Hf": 3.94}, "lowest_mixture_of_other_formulas": [{"formula": "HfAl2", "space_group": "P6_3/mmc", "share_of_atoms": 0.375, "formation_energy_eV_per_atom": -0.512, "structure_is_from": "the Materials Project"}, {"formula": "CoAl", "space_group": "Pm-3m", "share_of_atoms": 0.333, "formation_energy_eV_per_atom": -0.537, "structure_is_from": "the Materials Project"}, {"formula": "Co2Al5", "space_group": "P6_3/mmc", "share_of_atoms": 0.292, "formation_energy_eV_per_atom": -0.408, "structure_is_from": "the Materials Project"}], "energy_above_that_mixture_meV_per_atom": 14}, "notes_on_the_results": {"notes": ["The relaxed crystal is itself among the listed phases, one built by analogy.", "The magnetic order is undecided, since the lowest states are too close to rank with confidence. DFT often gives a metal weak moments that the real one lacks, so this one's may not be real."]}, "run_times": {"relaxation_and_ground_state": ["r²SCAN single point, 13 runs: from 5 s (8 atoms, 72 k-points, spin-polarised) to 52 s (16 atoms, 392 k-points, spin-polarised) on 4 vCPUs, summing to 4.2 min.", "r²SCAN single point (16 atoms, 288 k-points, spin-polarised, light settings): 4 s on one H100 GPU.", "r²SCAN relaxation (8 atoms, 400 k-points, spin-polarised, 6 steps): 13 s on 4 vCPUs (AMD EPYC 9R45).", "r²SCAN single point (16 atoms, 196 k-points, spin-polarised, light settings): 3.8 min on 4 vCPUs (AMD EPYC 7R32).", "r²SCAN single point with band energies (8 atoms, 784 k-points, bands at 172 k-points, spin-polarised): 18 s on 16 vCPUs (Intel Xeon).", "r²SCAN single point with density of states (8 atoms, 243 k-points, 1,944-point k-mesh for the density of states, spin-polarised): 26 s on 4 vCPUs (Intel Xeon Platinum 8175M).", "r²SCAN+SOC single point with density of states (8 atoms, 243 k-points, 1,944-point k-mesh for the density of states): 9 s on one H100 GPU.", "Together these used 39 vCPU-minutes and 13 s of an H100."]}}